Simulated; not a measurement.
{"formula": "NaBe4SbO7", "space_group": "P6_3mc", "property": "lattice thermal conductivity", "of": {"temperature_K": 600}, "method": {"name": "the phonons' Boltzmann equation with three-phonon, four-phonon and isotope scattering, and wave-like tunnelling between branches, on forces from r²SCAN", "program": "The DFT code, and phono3py 4.13, with our own scripts for the force constants, the four-phonon rates and the isotopes' scattering", "known_error": "In our test of r²SCAN near 300 K on 44 crystals that are bonded in three dimensions, it lay typically 13% above single crystals' measured values and 50% above polycrystals', and one in ten was off by a factor of 2. Our first tests had four-phonon rates from the quartic constants alone. With this record's method, on r²SCAN's or r²SCAN+rVV10's forces from the DFT code, 68 crystals' conductivities near 300 K lay a median of 12% above their measured values, and missed them by a factor of 1.3 on average. Most of those have no molecular ion."}, "notes": ["The conductivity is a mean over directions, for the perfect lattice as it is at 0 K, whether or not that survives to this temperature.", "The force constants were fitted to the forces in 54 randomly displaced supercells, with Born charges found by perturbation theory with r²SCAN.", "The strongest bonds set the cubic forces' share, which says little of a loosely held atom.", "The carriers' medians are weighted by the heat that each mode carries, and that of the free path needn't be the product of the other two. These medians follow whichever modes still carry the heat, so more scattering can raise them.", "Branches are counted from the lowest at each wavevector.", "The phonons' mesh has 245 wavevectors, and a listed mode's share of the heat is that of all its equivalent wavevectors together. The modes nearest Γ also stand for the longer waves that the mesh misses, so their shares, and those of the lowest frequencies, depend on the mesh. The four-phonon rates are sampled at random, so the lifetime and share of a mode that is scattered mostly that way can be far off.", "Tunnelling between branches is in the conductivity, and is left out of the shares of the heat and of the medians.", "An element's sites are numbered in the order in which the structure lists them.", "Wavevectors q are in the reciprocal axes of the conventional cell.", "The values leave out spin–orbit coupling.", "The remaining notes are on the crystal's structure and ground state.", "The gap in r²SCAN is typically 20 to 30% too narrow, by our tests."], "structure": {"cell": {"a": 5.434, "c": 8.86}, "sites": [["Na", "2b", "1/3", "2/3", 0], ["Be", "2a", 0, 0, 0.0646], ["Be", "6c", 0.1657, 0.8343, 0.3125], ["Sb", "2b", "1/3", "2/3", 0.6254], ["O", "2a", 0, 0, 0.2504], ["O", "6c", 0.1614, 0.8386, 0.4972], ["O", "6c", 0.4954, 0.5046, 0.2544]], "relaxed_in": "r²SCAN", "starting_structure": "a measured one from the Crystallography Open Database"}, "values": {"conductivity_W_per_m_K": 6.8, "conductivity_by_axis_W_per_m_K": {"a": 7.1, "b": 7.1, "c": 6.1}, "isotopically_pure_conductivity_W_per_m_K": 6.8, "conductivity_in_100_nm_grains_W_per_m_K": 5.1, "conductivity_by_axis_within_one_100_nm_grain_W_per_m_K": {"a": 5.4, "b": 5.4, "c": 4.5}, "frequency_below_which_heat_is_carried_in_100_nm_grains_cm-1": {"50%": 179, "90%": 555}, "percent_of_heat_by_the_lowest_three_branches_in_100_nm_grains": 45, "lattice_thermal_diffusivity_mm2_per_s": 1.6, "isochoric_heat_capacity_MJ_per_m3_K": 4.1, "heat_carriers": {"median_free_path_nm": null, "median_speed_km_per_s": 4.4, "median_lifetime_ps": null, "percent_of_heat_capacity_that_carries_half_the_heat": null}, "frequency_below_which_heat_is_carried_cm-1": {"50%": 93, "90%": 497}, "percent_of_heat_by_frequency_cm-1": {"0 to 100": 54, "100 to 200": 15, "200 to 300": 7, "300 to 400": 5, "400 to 500": 9, "500 to 600": 6, "over 600": 4}, "percent_of_heat_by_branch": {"1": 23, "2": 19, "3": 18, "4": 0, "5": 0, "6": 0, "7 to 78": 40}, "modes_that_carry_the_most_heat": [{"branch": 3, "at": "q = (1/7, 0, 0)", "equivalent_wavevectors": 6, "frequency_cm-1": 93, "speed_km_per_s": 8.4, "lifetime_ps": null, "percent_of_heat": null}, {"branch": 1, "at": "q = (1/7, 0, 0)", "equivalent_wavevectors": 6, "frequency_cm-1": 52, "speed_km_per_s": 5.0, "lifetime_ps": null, "percent_of_heat": null}, {"branch": 1, "at": "q = (1/7, 0, 1/5)", "equivalent_wavevectors": 12, "frequency_cm-1": 65, "speed_km_per_s": 4.7, "lifetime_ps": null, "percent_of_heat": null}, {"branch": 2, "at": "q = (1/7, 0, 0)", "equivalent_wavevectors": 6, "frequency_cm-1": 53, "speed_km_per_s": 4.8, "lifetime_ps": null, "percent_of_heat": null}, {"branch": 2, "at": "q = (1/7, 0, 1/5)", "equivalent_wavevectors": 12, "frequency_cm-1": 68, "speed_km_per_s": 4.8, "lifetime_ps": null, "percent_of_heat": null}, {"branch": 3, "at": "q = (1/7, 0, 1/5)", "equivalent_wavevectors": 12, "frequency_cm-1": 111, "speed_km_per_s": 7.8, "lifetime_ps": null, "percent_of_heat": null}, {"branch": 3, "at": "q = (0, 0, 1/5)", "equivalent_wavevectors": 2, "frequency_cm-1": 70, "speed_km_per_s": 9.0, "lifetime_ps": null, "percent_of_heat": null}, {"branch": 1, "at": "q = (0, 0, 1/5)", "equivalent_wavevectors": 2, "frequency_cm-1": 38, "speed_km_per_s": 4.8, "lifetime_ps": null, "percent_of_heat": null}], "heat_capacity_weighted_anharmonic_linewidth_percent_of_frequency": 3.4, "that_linewidth_without_four_phonon_scattering_percent": 1.2, "cubic_forces_at_classical_thermal_displacements_percent_of_harmonic": 18, "four_phonon_percent_of_heat_carrying_phonons_scattering": 32, "tunnelling_percent_of_conductivity": 12}, "ground_state": {"method": "r²SCAN", "program": "dft", "energy_above_hull_meV_per_atom": 0, "magnetic_order": "none"}, "notes_on_the_results": {"notes": ["The isotopes' scattering is by Tamura's formula, with each atom's density of modes from our own sum over 12,820 wavevectors, in place of phono3py's widths.", "The four-phonon rates are our own sum of the golden rule. Beside the quartic constants, their amplitude has the cubic ones in second order, which cancel much of the quartic term where stiff bonds swing. Here four-phonon scattering still gives much of the mean linewidth. Small errors in the fitted constants can spoil that cancellation, so the linewidth may be too high, and the conductivity too low.", "Resonances, which the three-phonon rates already count, are subtracted from the four-phonon ones, and a rate that then falls below zero is set to zero.", "The value along c is rough, since in the relaxation-time approximation it changes by 36% between a coarser mesh of phonons and this one.", "In a piezoelectric crystal single modes' lifetimes are sensitive to the dynamical quadrupoles, which are left out. So the listed modes have no lifetimes or shares of the heat, and only the speed is given for the carriers.", "The conductivity would be 63% higher without four-phonon scattering, and unchanged in the relaxation-time approximation.", "Our own correction for the longest sound waves, which phono3py's mesh samples poorly, gives 17% of the conductivity.", "The grains' walls are taken to scatter every phonon. The conductivity in grains includes 0.82 W/(m K) of tunnelling, which was calculated again with the walls' scattering added to the modes' widths. The values by axis within one grain include tunnelling.", "Tunnelling isn't calculated again for the mean values without four-phonon scattering and with one isotope of each element, but is held at 0.82 W/(m K).", "By the fitted force constants, the lowest optical mode at Γ is 110 cm⁻¹, moving the atoms mostly perpendicular to c, with 38% of its kinetic energy on Sb, 37% on O (33% on O3) and 20% on Na; and the lowest mode of the waves that double the cell, at A, is 84 cm⁻¹, moving the atoms mostly perpendicular to c, with 42% of its kinetic energy on Sb, 34% on O (22% on O3) and 14% on Na. A mode can be low because its atoms are heavy, so these shares needn't show which atom is held most loosely.", "A separate calculation of its harmonic spectrum, by frozen waves, found no imaginary mode at its own wavevectors."]}, "run_times": {"this_property": ["Drawing of randomly displaced supercells: 3 s on 4 vCPUs (AMD EPYC).", "r²SCAN single point, 58 runs: from 7 s (78 atoms, 6 k-points) to 20 s (130 atoms, 2×2×2 k-mesh) on 16 vCPUs (AMD EPYC), summing to 12 min.", "r²SCAN DFPT permittivity and Born charges with their ground state (26 atoms, 75 k-points, further k-points of its own for the field's response): 12 s on 16 vCPUs (AMD EPYC).", "phono3py and our own script, phonon Boltzmann transport with three-phonon scattering and randomly sampled four-phonon processes, after a fit of force constants to given forces (26 atoms, 245 three-phonon q-points): 11 min on 16 vCPUs (AMD EPYC).", "Together these used 6.1 vCPU-hours."]}}